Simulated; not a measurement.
{"case": "Ge in place of Si at the interface of PtSi(110) on Si(111)", "method": "The results below are calculated by density functional theory, and not measured. Each follows the name of its functional. The learned potential PET-MAD relaxed 299 starting structures. From its lowest, r²SCAN in our DFT code (PAW, 500 eV, Gaussian smearing of 0.1 eV) relaxed 23 to 0.02 eV/Å on a shifted 3×2 k-mesh, and gave the listed sites' values on 6×4. The slab has a dipole correction. Its two ends are held, at the distance that PET-MAD's relaxation or else the clean cell gave, unless r²SCAN's stress across it was over 0.3 GPa and so reset that. HSE06, also in our DFT code, ran on the whole cell at r²SCAN's structures. Its value is its difference from r²SCAN on 3×2, added to r²SCAN's. Taking that on 2×1 instead moves the energies and shifts that are given by up to 0.01 eV. For 5 of HSE06's sites our DFT code warned that a state with a gap or unpaired electrons might lie lower, which wasn't pursued. Band edges are the bulk crystal's in the same functional, placed in the cell by the potential at its atoms. For the lower density, only each region's lowest site, and any undistorted rival of a distorted one, were relaxed again by r²SCAN in a wider cell, with spin where they had it and values on 3×3. The meshes leave a change of under about 0.03 eV between the densities unresolved. A site has spin only where a moment is given. Nothing has spin–orbit coupling.", "check_against_measurements": "This method failed its check against measurements: r²SCAN missed 14 segregation and partition energies at silicides and germanides by 0.46 eV (root mean square), against 0.28 eV for guessing zero, though nearly all of those rest on one study each and about half weren't at equilibrium. Its shifts at the lowest site missed 22 measured changes in the effective barrier, mostly at unknown densities of dopant, by 0.26 eV, against 0.29 eV for guessing no change, and had the right sign for only 11 of the 15 that were 0.1 eV or more. No measurement tested the segregation energy from the semiconductor's interior, which site is lowest, the barriers themselves, or any value in HSE06 or at the lower density.", "numerical_checks": "In 24 cases at contacts, r²SCAN single points in VASP came within 0.08 eV of our DFT code's for one segregation energy each and any shift, and a finer k-mesh moved those by up to 0.04 eV. A longer search found no lower site for that energy but for a form of Se in Si that only a dense sheet can take. A slab thinner by a fifth moved four dopants' energies at one contact by up to 0.07 eV from the semiconductor's interior and 0.13 eV from the metal's.", "limits": "This is one ordered interface at 0 K, with one dopant atom in each cell. It has no steps, dislocations, vacancies, clusters or second phases, which can dominate a real sample, and nothing tests whether so much of the dopant would dissolve.", "interface": "Calculated figures here are r²SCAN's, unless another method is named. PtSi (MnP type, space group Pnma, with a = 5.61, b = 3.61 and c = 5.95 Å before straining) is laid with its (110) face on Si(111), and its [0 0 1] direction along the semiconductor's [1 0 −1]. The semiconductor has r²SCAN's own lattice, and the contact is strained to fit it, by −2.9% along that direction and −0.1% across it. That leaves it under a mean compression of 2.8 GPa, which a relaxed film lacks. That stress raises a dopant's energy inside the contact by about 0.09 eV for each 5 Å³ that it adds, and does the opposite for one that shrinks the crystal. This orientation was picked because it fits a small cell, and needn't be the one in which a real film grows. Inside the contact, atoms have relaxed 0.09 Å (root mean square) off the strained crystal's sites. The Si ends in a plane of 6 Si. The next plane has 6 Si, and the one over it 5 Pt. At the interface, 3 Si and 1 Pt lie off the contact's own sites, and are counted with it. The bonds from the semiconductor to the contact, up to 1.2 times the sum of the covalent radii, are 6 Si–Si of 2.29 to 2.46 Å. The contact lacks 1 Pt, whose site 3.7 Å over the boundary is empty. The slab has 29 Å of the semiconductor under 16 Å of the contact. The contact's far face is held on the strained crystal's sites, and is bare. Hydrogen closes every bond of the semiconductor's far face. The learned potential PET-MAD searched over where each crystal ends and how the two lie, with single atoms of Pt and Si added or removed, and r²SCAN relaxed 10 of its lowest structures. The lowest of those was taken. Short anneals with that potential then found no lower arrangement of the same atoms, and in r²SCAN another is only 0.17 eV higher. The search may have missed a lower structure, and kept only abrupt ones, so any mixing or further reaction of the two crystals is left out. The structure wasn't compared with a measured one.", "definitions": "The segregation energy is that of the cell with Ge on the lowest site found at the interface, less that with it on the lowest found in one side's interior, both in place of Si. It is negative where the dopant prefers the interface, which reaches from about 4.6 Å under the boundary to 3.6 Å over it. The boundary is the height at which Si, below, meets PtSi. The energies in sites count from that lowest site at the interface. Every cell is neutral and has one dopant, so in an interior too the dopants form a sheet. Its carriers can pass to the other side, 1 to 2 nm away, so that reference isn't a bulk crystal's at a set Fermi level. The shift is the doped cell's barrier for electrons less the clean cell's, from the electrostatic potential at the deep atoms of each side, so that it includes any band bending in the first 1 to 2 nm. The barrier for holes changes by as much the other way. A barrier lies between the Fermi level and a band edge of bulk Si, and is negative where the Fermi level is in that band. Ge was also tried in place of Pt or as an interstitial, with DFT only where the potential put that near the lowest. Sites that replace different atoms are compared at the chemical potentials that the crystals Si and PtSi set.", "dopant_density_in_1e14_per_cm2": 1.3, "segregation_energy_eV": {"from the interior of Si": {"r2SCAN": -0.06, "HSE06": -0.07}, "from the interior of PtSi": {"r2SCAN": -0.5, "HSE06": -0.46}}, "electron_barrier_shift_eV": {"r2SCAN": -0.01, "HSE06": -0.01}, "lowest_site_at_the_interface": {"relaxed_in": "r2SCAN", "place": "the first atomic layer of Si", "sort": "in place of Si", "height_over_the_boundary_A": -1.0, "neighbours": "4 Si at 2.41 to 2.51 Å", "replaces_atom": 125}, "partition_energy_eV": {"inside PtSi less inside Si": {"r2SCAN": 0.44, "HSE06": 0.38}}, "barriers_eV": {"r2SCAN": {"clean": {"for electrons": 0.39, "for holes": 0.38}, "doped": {"for electrons": 0.38, "for holes": 0.39}}, "HSE06": {"clean": {"for electrons": 0.56, "for holes": 0.59}, "doped": {"for electrons": 0.55, "for holes": 0.6}}}, "at_a_lower_density_in_r2SCAN": {"dopant_density_in_1e14_per_cm2": 0.65, "segregation_energy_eV": {"from the interior of Si": -0.06, "from the interior of PtSi": -0.51}, "electron_barrier_shift_eV": 0.0, "neighbours_at_the_interface": "4 Si at 2.41 to 2.50 Å"}, "sites": [{"relaxed_in": "r2SCAN", "place": "the interior of Si", "sort": "in place of Si", "height_over_the_boundary_A": -14.5, "neighbours": "4 Si at 2.39 Å", "replaces_atom": 52, "counts_as_the_interface": false, "energy_eV": {"r2SCAN": 0.06, "HSE06": 0.07}}, {"relaxed_in": "r2SCAN", "place": "the sixth atomic layer of Si", "sort": "in place of Si", "height_over_the_boundary_A": -8.2, "neighbours": "4 Si at 2.39 to 2.40 Å", "replaces_atom": 89, "counts_as_the_interface": false, "energy_eV": {"r2SCAN": 0.05}}, {"relaxed_in": "r2SCAN", "place": "the third atomic layer of Si", "sort": "in place of Si", "height_over_the_boundary_A": -4.2, "neighbours": "4 Si at 2.40 to 2.44 Å", "replaces_atom": 114, "counts_as_the_interface": true, "energy_eV": {"r2SCAN": 0.03, "HSE06": 0.04}, "electron_barrier_shift_eV": {"r2SCAN": 0.0, "HSE06": 0.0}}, {"relaxed_in": "r2SCAN", "place": "the second atomic layer of Si", "sort": "in place of Si", "height_over_the_boundary_A": -1.8, "neighbours": "4 Si at 2.40 to 2.44 Å", "replaces_atom": 115, "counts_as_the_interface": true, "energy_eV": {"r2SCAN": 0.02}, "electron_barrier_shift_eV": {"r2SCAN": 0.0}}, {"relaxed_in": "r2SCAN", "place": "the second atomic layer of Si", "sort": "in place of Si", "height_over_the_boundary_A": -1.8, "neighbours": "4 Si at 2.39 to 2.45 Å", "replaces_atom": 130, "counts_as_the_interface": true, "energy_eV": {"r2SCAN": 0.03}, "electron_barrier_shift_eV": {"r2SCAN": 0.0}}, {"relaxed_in": "r2SCAN", "place": "the first atomic layer of Si", "sort": "in place of Si", "height_over_the_boundary_A": -1.1, "neighbours": "4 Si at 2.38 to 2.44 Å", "replaces_atom": 116, "counts_as_the_interface": true, "energy_eV": {"r2SCAN": 0.02, "HSE06": 0.03}, "electron_barrier_shift_eV": {"r2SCAN": -0.01, "HSE06": -0.01}}, {"relaxed_in": "r2SCAN", "place": "the first atomic layer of Si", "sort": "in place of Si", "height_over_the_boundary_A": -1.0, "neighbours": "4 Si at 2.41 to 2.51 Å", "replaces_atom": 125, "counts_as_the_interface": true, "energy_eV": {"r2SCAN": 0.0, "HSE06": 0.0}, "electron_barrier_shift_eV": {"r2SCAN": -0.01, "HSE06": -0.01}}, {"relaxed_in": "r2SCAN", "place": "the interior of PtSi", "sort": "in place of Si", "height_over_the_boundary_A": 7.3, "neighbours": "6 Pt at 2.50 to 2.84 Å", "replaces_atom": 145, "counts_as_the_interface": false, "energy_eV": {"r2SCAN": 0.5, "HSE06": 0.46}}, {"relaxed_in": "r2SCAN", "place": "the interior of PtSi", "sort": "in place of Si", "height_over_the_boundary_A": 7.8, "neighbours": "6 Pt at 2.49 to 2.78 Å", "replaces_atom": 170, "counts_as_the_interface": false, "energy_eV": {"r2SCAN": 0.53}}], "change_in_an_electrons_potential_energy": {"about": "In r²SCAN, with the dopant on that lowest site: the median over the other atoms in slices of 4 Å, against the deep atoms of Si.", "height_over_the_boundary_A": [-30, -27, -23, -18, -14, -10, -6, -2, 2, 6, 10, 14, 16], "eV": [0.0, 0.0, 0.0, 0.0, 0.0, 0.0, 0.0, 0.01, 0.0, 0.01, 0.01, 0.01, 0.01]}, "structures": {"about": "Cartesian positions in Å, both relaxed in r²SCAN. The doped one has the lowest site at the interface, and began from PET-MAD's relaxed structure. Atoms count from 1.", "cell": [[0.0, 6.6678, 0.0], [-11.5489, 0.0, 0.0], [0.0, 0.0, 61.2814]], "boundary_z": 38.18, "held_atoms": [1, 2, 8, 9, 15, 16, 22, 23, 29, 30, 36, 37, 43, 44, 45, 46, 47, 48, 179, 180, 181, 182, 183, 184, 185, 203, 204, 205, 206, 207, 208, 209], "clean": ["Si -3.852 2.207 7.995", "Si -1.927 3.318 8.755", "Si -1.927 3.312 11.110", "Si -0.002 4.423 11.896", "Si -0.003 4.419 14.253", "Si -9.627 5.529 15.039", "Si -9.627 5.525 17.397", "Si -5.777 5.540 7.995", "Si -3.852 6.652 8.755", "Si -3.852 6.646 11.109", "Si -1.927 1.089 11.896", "Si -1.927 1.085 14.253", "Si -0.003 2.195 15.039", "Si -0.003 2.191 17.397", "Si -0.002 2.207 7.995", "Si -9.627 3.318 8.755", "Si -9.627 3.312 11.110", "Si -7.702 4.423 11.896", "Si -7.702 4.419 14.253", "Si -5.777 5.529 15.039", "Si -5.777 5.525 17.396", "Si -1.927 5.540 7.995", "Si -0.002 6.652 8.755", "Si -0.002 6.646 11.110", "Si -9.627 1.089 11.896", "Si -9.627 1.085 14.253", "Si -7.702 2.195 15.039", "Si -7.702 2.191 17.397", "Si -7.702 2.207 7.995", "Si -5.777 3.318 8.755", "Si -5.777 3.312 11.109", "Si -3.852 4.423 11.896", "Si -3.852 4.419 14.253", "Si -1.927 5.529 15.039", "Si -1.928 5.524 17.397", "Si -9.627 5.540 7.995", "Si -7.702 6.652 8.755", "Si -7.702 6.646 11.109", "Si -5.777 1.089 11.896", "Si -5.777 1.085 14.253", "Si -3.852 2.195 15.040", "Si -3.852 2.191 17.397", "H -3.852 2.207 6.500", "H -5.777 5.540 6.500", "H -0.002 2.207 6.500", "H -1.927 5.540 6.500", "H -7.702 2.207 6.500", "H -9.627 5.540 6.500", "Si -7.702 6.635 18.183", "Si -7.702 6.631 20.540", "Si -5.777 1.074 21.326", "Si -5.777 1.070 23.684", "Si -3.851 2.179 24.472", "Si -3.851 2.175 26.831", "Si -1.925 3.284 27.621", "Si -1.924 3.279 29.981", "Si 0.004 4.394 30.771", "Si -11.539 4.393 33.133", "Si -9.615 5.519 33.952", "Si -9.627 3.301 18.183", "Si -9.627 3.297 20.540", "Si -7.703 4.408 21.327", "Si -7.704 4.404 23.685", "Si -5.777 5.514 24.467", "Si -5.777 5.509 26.823", "Si -3.851 6.616 27.610", "Si -3.850 6.608 29.966", "Si -1.942 1.057 30.776", "Si -1.953 1.049 33.141", "Si 0.000 2.147 33.860", "Si -3.852 6.635 18.182", "Si -3.853 6.630 20.540", "Si -1.928 1.072 21.326", "Si -1.929 1.067 23.684", "Si -0.005 2.177 24.469", "Si -0.006 2.171 26.826", "Si -9.632 3.282 27.608", "Si -9.634 3.276 29.962", "Si -7.717 4.388 30.742", "Si -7.726 4.386 33.095", "Si -5.800 5.490 33.830", "Si -5.777 3.302 18.183", "Si -5.777 3.298 20.541", "Si -3.852 4.407 21.327", "Si -3.851 4.403 23.685", "Si -1.926 5.512 24.473", "Si -1.924 5.507 26.831", "Si -0.005 6.621 27.628", "Si -0.005 6.619 29.991", "Si -9.616 1.056 30.761", "Si -9.601 1.056 33.121", "Si -7.660 2.169 33.891", "Si -0.003 6.635 18.183", "Si -0.003 6.630 20.540", "Si -9.628 1.073 21.326", "Si -9.628 1.068 23.683", "Si -7.704 2.179 24.467", "Si -7.705 2.174 26.823", "Si -5.781 3.285 27.606", "Si -5.785 3.281 29.960", "Si -3.858 4.380 30.748", "Si -3.864 4.368 33.101", "Si -1.943 5.473 33.883", "Si -1.927 3.301 18.183", "Si -1.927 3.296 20.541", "Si -0.003 4.407 21.327", "Si -0.002 4.402 23.685", "Si -9.629 5.514 24.474", "Si -9.629 5.510 26.834", "Si -7.700 6.620 27.612", "Si -7.696 6.616 29.969", "Si -5.766 1.061 30.747", "Si -5.752 1.060 33.101", "Si -3.867 2.178 33.982", "Si -9.608 5.521 36.344", "Si -7.639 -0.007 37.115", "Si -6.951 -0.052 39.418", "Si -0.013 2.095 36.195", "Si -9.594 3.217 36.851", "Si -9.608 3.187 39.135", "Si -5.817 5.487 36.163", "Si -3.903 6.565 36.942", "Si -4.335 6.084 39.184", "Si -7.605 2.176 36.253", "Si -5.792 3.370 37.217", "Si -5.982 4.201 39.527", "Si -1.959 5.430 36.228", "Si -0.075 6.554 37.040", "Si -0.489 6.509 39.362", "Si -3.883 2.185 36.387", "Si -1.878 3.214 37.075", "Si -1.465 3.092 39.383", "Pt -2.300 5.265 40.411", "Pt -11.103 1.701 40.481", "Pt -11.180 4.496 40.274", "Pt -1.723 0.755 42.190", "Si -10.027 6.392 41.382", "Si -0.925 4.777 42.452", "Si -3.075 2.366 40.935", "Pt -2.536 3.163 43.430", "Pt -11.073 6.275 43.600", "Pt -10.482 2.125 44.845", "Pt -1.793 5.397 45.136", "Si -9.821 4.526 44.544", "Si -1.192 2.918 45.481", "Si -3.062 0.546 44.104", "Si -0.095 2.467 42.759", "Pt -8.281 4.800 40.372", "Pt -5.227 1.336 40.470", "Pt -4.718 3.984 41.656", "Pt -7.609 0.552 41.910", "Si -3.901 6.458 41.647", "Si -6.941 4.788 42.402", "Si -8.968 2.427 41.285", "Pt -8.206 3.086 43.467", "Pt -5.358 6.225 43.523", "Pt -4.724 2.067 44.913", "Pt -7.555 5.384 45.150", "Si -4.067 4.538 44.557", "Si -6.956 2.919 45.561", "Si -8.841 0.473 44.016", "Si -5.951 2.148 42.805", "Pt -2.478 1.158 46.547", "Pt -11.125 4.328 46.629", "Pt -10.481 0.140 48.031", "Pt -1.800 3.454 48.199", "Si -9.838 2.607 47.628", "Si -1.174 0.973 48.625", "Si -3.079 5.241 47.151", "Si -0.178 0.328 45.985", "Pt -2.472 5.855 49.625", "Pt -11.104 2.452 49.676", "Pt -10.495 4.821 51.179", "Pt -1.780 1.503 51.172", "Si -9.821 0.681 50.695", "Si -1.231 5.729 51.818", "Si -3.085 3.313 50.243", "Si -0.193 5.005 49.117", "Pt -2.461 3.920 52.719", "Pt -11.122 0.528 52.673", "Pt -10.461 2.881 54.221", "Pt -1.799 6.273 54.267", "Si -9.849 5.413 53.706", "Si -1.187 3.741 54.781", "Si -3.072 1.388 53.234", "Si -0.204 3.002 52.306", "Pt -8.269 1.156 46.547", "Pt -5.337 4.373 46.639", "Pt -4.711 0.131 48.035", "Pt -7.574 3.476 48.182", "Si -4.054 2.616 47.614", "Si -6.973 0.978 48.618", "Si -8.885 5.240 47.133", "Si -5.983 0.302 45.994", "Pt -8.251 5.853 49.632", "Pt -5.331 2.438 49.654", "Pt -4.718 4.812 51.173", "Pt -7.555 1.508 51.166", "Si -4.046 0.677 50.688", "Si -7.005 5.729 51.817", "Si -8.861 3.320 50.239", "Si -5.976 5.006 49.134", "Pt -8.235 3.920 52.719", "Pt -5.348 0.528 52.673", "Pt -4.686 2.881 54.221", "Pt -7.574 6.273 54.267", "Si -4.074 5.413 53.706", "Si -6.962 3.741 54.781", "Si -8.847 1.388 53.234", "Si -5.978 3.001 52.304"], "doped": ["Si -3.852 2.207 7.979", "Si -1.927 3.318 8.739", "Si -1.927 3.311 11.094", "Si -0.002 4.421 11.881", "Si -0.001 4.416 14.239", "Si -9.625 5.526 15.025", "Si -9.625 5.521 17.383", "Si -5.777 5.540 7.979", "Si -3.852 6.652 8.739", "Si -3.851 6.645 11.094", "Si -1.927 1.087 11.881", "Si -1.926 1.082 14.239", "Si -0.001 2.192 15.025", "Si -0.001 2.187 17.383", "Si -0.002 2.207 7.979", "Si -9.626 3.318 8.739", "Si -9.626 3.311 11.094", "Si -7.701 4.421 11.881", "Si -7.701 4.416 14.239", "Si -5.776 5.526 15.025", "Si -5.775 5.521 17.382", "Si -1.927 5.540 7.979", "Si -0.002 6.652 8.739", "Si -0.002 6.645 11.094", "Si -9.626 1.087 11.882", "Si -9.625 1.082 14.239", "Si -7.700 2.192 15.025", "Si -7.700 2.187 17.383", "Si -7.702 2.207 7.979", "Si -5.777 3.318 8.739", "Si -5.776 3.311 11.094", "Si -3.851 4.421 11.881", "Si -3.851 4.416 14.238", "Si -1.926 5.526 15.025", "Si -1.926 5.521 17.383", "Si -9.626 5.540 7.979", "Si -7.702 6.652 8.739", "Si -7.701 6.645 11.094", "Si -5.776 1.087 11.881", "Si -5.776 1.082 14.239", "Si -3.851 2.192 15.025", "Si -3.851 2.187 17.383", "H -3.852 2.207 6.484", "H -5.777 5.540 6.484", "H -0.002 2.207 6.484", "H -1.927 5.540 6.484", "H -7.701 2.207 6.484", "H -9.626 5.540 6.484", "Si -7.700 6.631 18.169", "Si -7.700 6.626 20.527", "Si -5.774 1.069 21.313", "Si -5.774 1.064 23.671", "Si -3.849 2.173 24.460", "Si -3.848 2.168 26.819", "Si -1.922 3.277 27.609", "Si -1.921 3.272 29.970", "Si 0.007 4.387 30.760", "Si -11.536 4.385 33.123", "Si -9.614 5.512 33.944", "Si -9.625 3.297 18.169", "Si -9.625 3.292 20.527", "Si -7.701 4.402 21.314", "Si -7.701 4.398 23.672", "Si -5.774 5.508 24.454", "Si -5.774 5.503 26.810", "Si -3.848 6.609 27.598", "Si -3.847 6.601 29.954", "Si -1.937 1.049 30.761", "Si -1.947 1.039 33.125", "Si 0.002 2.139 33.851", "Si -3.851 6.631 18.169", "Si -3.850 6.625 20.527", "Si -1.926 1.067 21.313", "Si -1.926 1.061 23.671", "Si -0.002 2.171 24.456", "Si -0.003 2.165 26.814", "Si -9.629 3.276 27.596", "Si -9.632 3.269 29.950", "Si -7.714 4.381 30.732", "Si -7.724 4.379 33.086", "Si -5.797 5.485 33.815", "Si -5.775 3.297 18.170", "Si -5.775 3.293 20.528", "Si -3.849 4.402 21.314", "Si -3.849 4.397 23.672", "Si -1.923 5.506 24.459", "Si -1.922 5.500 26.818", "Si -0.002 6.614 27.613", "Si -0.002 6.611 29.976", "Si -9.615 1.049 30.747", "Si -9.602 1.047 33.106", "Si -7.662 2.159 33.876", "Si -0.001 6.631 18.169", "Si -0.001 6.625 20.527", "Si -9.625 1.068 21.313", "Si -9.626 1.062 23.670", "Si -7.701 2.173 24.455", "Si -7.702 2.168 26.811", "Si -5.778 3.280 27.594", "Si -5.782 3.276 29.949", "Si -3.855 4.374 30.737", "Si -3.860 4.361 33.092", "Si -1.939 5.465 33.874", "Si -1.925 3.297 18.169", "Si -1.925 3.291 20.527", "Si 0.000 4.402 21.314", "Si 0.000 4.396 23.672", "Si -9.626 5.508 24.461", "Si -9.626 5.503 26.820", "Si -7.697 6.613 27.600", "Si -7.693 6.608 29.957", "Si -5.763 1.056 30.733", "Si -5.750 1.054 33.087", "Si -3.859 2.167 33.965", "Si -9.609 5.512 36.336", "Si -7.646 -0.016 37.112", "Si -6.952 -0.048 39.418", "Si -0.010 2.085 36.187", "Si -9.601 3.211 36.847", "Si -9.609 3.194 39.132", "Si -5.817 5.512 36.144", "Si -3.895 6.555 36.936", "Si -4.336 6.098 39.184", "Si -7.633 2.154 36.235", "Ge -5.785 3.355 37.216", "Si -5.985 4.217 39.562", "Si -1.955 5.418 36.220", "Si -0.075 6.546 37.035", "Si -0.492 6.514 39.357", "Si -3.847 2.161 36.365", "Si -1.866 3.205 37.069", "Si -1.466 3.094 39.381", "Pt -2.304 5.271 40.407", "Pt -11.106 1.705 40.478", "Pt -11.183 4.501 40.272", "Pt -1.725 0.761 42.191", "Si -10.032 6.398 41.383", "Si -0.926 4.785 42.449", "Si -3.077 2.375 40.937", "Pt -2.533 3.170 43.432", "Pt -11.075 6.281 43.601", "Pt -10.481 2.131 44.843", "Pt -1.793 5.402 45.139", "Si -9.822 4.532 44.545", "Si -1.190 2.923 45.482", "Si -3.061 0.554 44.107", "Si -0.095 2.473 42.758", "Pt -8.287 4.807 40.380", "Pt -5.228 1.346 40.471", "Pt -4.715 3.992 41.673", "Pt -7.611 0.561 41.912", "Si -3.901 6.467 41.648", "Si -6.942 4.800 42.409", "Si -8.973 2.434 41.285", "Pt -8.206 3.094 43.466", "Pt -5.358 6.238 43.528", "Pt -4.723 2.075 44.917", "Pt -7.555 5.390 45.152", "Si -4.067 4.546 44.558", "Si -6.957 2.926 45.561", "Si -8.843 0.479 44.016", "Si -5.953 2.154 42.810", "Pt -2.476 1.164 46.547", "Pt -11.125 4.333 46.630", "Pt -10.480 0.145 48.031", "Pt -1.799 3.457 48.200", "Si -9.838 2.612 47.628", "Si -1.174 0.976 48.625", "Si -3.078 5.245 47.153", "Si -0.177 0.334 45.985", "Pt -2.472 5.859 49.625", "Pt -11.104 2.454 49.677", "Pt -10.494 4.822 51.178", "Pt -1.780 1.504 51.173", "Si -9.821 0.683 50.696", "Si -1.231 5.730 51.818", "Si -3.085 3.315 50.244", "Si -0.193 5.009 49.117", "Pt -2.461 3.920 52.719", "Pt -11.122 0.528 52.674", "Pt -10.461 2.881 54.221", "Pt -1.799 6.273 54.267", "Si -9.849 5.413 53.706", "Si -1.187 3.741 54.781", "Si -3.072 1.388 53.234", "Si -0.203 3.004 52.305", "Pt -8.269 1.162 46.545", "Pt -5.336 4.377 46.641", "Pt -4.710 0.136 48.035", "Pt -7.573 3.478 48.184", "Si -4.054 2.620 47.616", "Si -6.973 0.982 48.618", "Si -8.885 5.244 47.135", "Si -5.983 0.308 45.996", "Pt -8.251 5.856 49.631", "Pt -5.331 2.440 49.656", "Pt -4.718 4.814 51.172", "Pt -7.555 1.508 51.167", "Si -4.045 0.679 50.689", "Si -7.005 5.729 51.817", "Si -8.860 3.322 50.240", "Si -5.975 5.010 49.134", "Pt -8.235 3.920 52.719", "Pt -5.348 0.528 52.674", "Pt -4.686 2.881 54.221", "Pt -7.573 6.273 54.267", "Si -4.074 5.413 53.706", "Si -6.962 3.741 54.781", "Si -8.847 1.388 53.234", "Si -5.977 3.002 52.304"]}, "run_times": ["r²SCAN relaxation in our DFT code, 24 runs (210 to 211 atoms): 266 to 513 s each on 16 vCPUs (AMD EPYC, Intel Xeon).", "search of the dopant's sites with the learned potential PET-MAD (210 atoms): 820 s on 16 vCPUs (Intel Xeon).", "r²SCAN single point in our DFT code, 27 runs (2 to 210 atoms): 3 to 677 s each on 16 vCPUs (AMD EPYC).", "HSE06 single point in our DFT code, 6 runs (210 atoms): 354 to 412 s each on 32 vCPUs (AMD EPYC).", "HSE06 single point in our DFT code, 6 runs (210 atoms): 160 to 271 s each on 16 vCPUs (AMD EPYC).", "r²SCAN relaxation in our DFT code, 4 runs (420 atoms): 619 to 840 s each on 32 vCPUs (AMD EPYC, Intel Xeon).", "r²SCAN single point in our DFT code, 4 runs (420 atoms): 412 to 584 s each on 32 vCPUs (AMD EPYC).", "r²SCAN band edges of a bulk crystal in our DFT code, 2 runs (2 atoms): 5 s each on 16 vCPUs (AMD EPYC).", "HSE06 band edges of a bulk crystal in our DFT code (2 atoms): 7 s on 16 vCPUs (AMD EPYC)."]}